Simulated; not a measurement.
{"formula": "PbF2", "space_group": "Fm-3m", "property": "the electronic and static permittivities, Born charges and optical vibrations at Γ", "method": {"name": "the dielectric response, starting from the crystal as relaxed in r²SCAN+rVV10", "program": "our DFT code", "run_in": "r²SCAN+rVV10", "as_run": ["Our DFT code calculated the response to a field by perturbation theory in r²SCAN, and the vibrations at Γ from displacements in r²SCAN+rVV10, for the relaxed crystal."], "by_quantity": ["birefringence: r²SCAN, of the electrons alone, at long wavelengths; in size", "electronic permittivity: r²SCAN", "refractive index: r²SCAN, of the electrons alone, at long wavelengths"], "in_general": "Perturbation theory gives the electronic permittivity and, except in most magnets, the Born charges. Where it can't take the ground state's functional, another stands in. Harmonic vibrations give the ions' part. Against measurements, r²SCAN's electronic permittivity was typically 5% off (HSE06's 2%), at worst 31% high or 66% low, and the top frequency 3%. Across 120 crystals, r²SCAN's static permittivity was typically 4% off below 20, and 21% above. Our DFT code gives the electrons' response and force constants. A repeat uses VASP. Our own scripts take slopes where runs give only forces or Berry phases, impose symmetry and sum rules, find the modes, and apply Gonze and Lee's formulas."}, "notes": ["Our DFT code calculated the response to a field by perturbation theory in r²SCAN, and the vibrations at Γ from displacements in r²SCAN+rVV10, for the relaxed crystal."], "structure": {"cell": {"a": 5.892}, "sites": [["Pb", "4a", 0, 0, 0], ["F", "8c", 0.25, 0.25, 0.25]], "relaxed_in": "r²SCAN+rVV10", "starting_structure": "a measured one from the Crystallography Open Database"}, "values": {"electronic_permittivity": "3.19 (in r²SCAN)", "static_permittivity": 26.9, "refractive_index": "1.787 (in r²SCAN)", "birefringence": "0 (in r²SCAN)", "lowest_optical_vibration_at_Γ_in_cm⁻¹": 115, "highest_vibration_at_Γ_without_the_longitudinal_shift_in_cm⁻¹": 256, "highest_vibration_at_Γ_with_the_longitudinal_shift_in_cm⁻¹": 333}, "notes_on_the_results": {"notes": ["Electronic permittivity ε∞, with the ions held: 3.19. Well below the gap and above the vibrations, the mean gives a refractive index of 1.787.", "Born charges in e, as means over directions: Pb +3.23, F −1.61.", "Static permittivity, with the ions free and the cell held: 26.9. The ions' part comes from the vibration at 115 cm⁻¹, whose kinetic energy is 85% F and 15% Pb.", "Optical vibrations at Γ, without the longitudinal shift, in cm⁻¹: 115* (×3), 256 (×3). Those marked * are infrared-active. The lowest one's kinetic energy is 85% F and 15% Pb, and the highest one's 100% F. With the field that a long polar wave brings, the highest frequency in any direction is 333 cm⁻¹, and that vibration's kinetic energy is 85% F and 15% Pb."]}, "run_times": {"this_calculation": ["Our DFT code, r²SCAN+rVV10 finite-difference Γ-point phonons with their ground state (3 atoms, 6×6×6 k-mesh): 17 s on 4 vCPUs (Intel Xeon).", "Our DFT code, r²SCAN DFPT permittivity and Born charges with their ground state (3 atoms, 6×6×6 k-mesh): 6 s on 4 vCPUs (Intel Xeon).", "Together these used 92 vCPU-seconds."]}}